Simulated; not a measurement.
{"formula": "CrO", "space_group": "Cccm", "property": "magnetic ordering temperature, exchange couplings and magnons", "method": {"name": "r²SCAN linear response, with a classical Monte Carlo", "program": "The DFT code and UppASD 6.0.2"}, "notes": ["These values belong to the calculated collinear order, which may well not be the real one, and another order would have others.", "The spins are turned slightly, with all the electrons free to relax, and the energy is mapped on E = −Σ J e·e over pairs of unit vectors, so a positive J favours parallel spins.", "The response leaves out the U with which the crystal was relaxed.", "The model leaves out anisotropy, which can hold a collinear order against a small gain.", "The Curie–Weiss temperature is much rougher than an ordering temperature, and can have the wrong sign where couplings compete.", "A coupling's neighbours are the number of such pairs that an atom of its first site has, on average.", "With the same couplings, quantum spins S would have mean-field and Curie–Weiss temperatures (S + 1)/S times as large as these classical ones.", "The remaining notes are on the crystal's structure and ground state.", "In our tests on oxides, the gap in r²SCAN with a U missed measured ones by 0.5 eV on average, and was about as often too wide as too narrow.", "r²SCAN+U can choose the wrong magnetic order, or give one to a crystal that really has none."], "caution": "Some of these results are doubtful; see the notes after them.", "structure": {"cell": {"a": 4.144, "b": 4.237, "c": 5.355}, "sites": [["Cr", "4e", 0.25, 0.25, 0], ["O", "4a", 0, 0, 0.25]], "relaxed_in": "r²SCAN+U (U = 1 eV on Cr)", "starting_structure": "a calculated one from the Materials Project"}, "values": {"neel_temperature_K": null, "mean_field_temperature_K": null, "curie_weiss_temperature_K": -563, "model_keeps_the_order": false, "magnon_bandwidth_meV": null, "mean_spins_with_what_they_induce_μB": {"Cr": 3.58}, "chief_couplings": [{"pair": "Cr–Cr", "distance_Å": 2.96, "neighbours": 2, "spins": "opposed", "J_meV": -67.7}, {"pair": "Cr–Cr", "distance_Å": 2.96, "neighbours": 2, "spins": "opposed", "J_meV": -15.5}, {"pair": "Cr–Cr", "distance_Å": 3.39, "neighbours": 4, "spins": "opposed", "J_meV": 0.13}, {"pair": "Cr–Cr", "distance_Å": 3.41, "neighbours": 4, "spins": "parallel", "J_meV": -0.13}, {"pair": "Cr–Cr", "distance_Å": 4.14, "neighbours": 2, "spins": "parallel", "J_meV": -0.6}, {"pair": "Cr–Cr", "distance_Å": 5.37, "neighbours": 8, "spins": "parallel", "J_meV": 0.42}, {"pair": "Cr–Cr", "distance_Å": 5.37, "neighbours": 2, "spins": "parallel", "J_meV": 0.13}, {"pair": "Cr–Cr", "distance_Å": 5.42, "neighbours": 8, "spins": "opposed", "J_meV": 0.49}, {"pair": "Cr–Cr", "distance_Å": 5.93, "neighbours": 2, "spins": "parallel", "J_meV": 11.5}, {"pair": "Cr–Cr", "distance_Å": 5.93, "neighbours": 2, "spins": "parallel", "J_meV": 0.0}]}, "ground_state": {"method": "r²SCAN+U", "program": "dft", "energy_above_hull_meV_per_atom": 79, "magnetic_order": "antiferromagnetic"}, "notes_on_the_results": {"notes": ["In this calculation it is an insulator.", "All of one atom's couplings add up to: Cr +193 meV. In such a sum each counts as positive where it favours this order. The model fades them out between 7 and 14 Å, and each sum is of the faded ones, though the chief couplings are given whole. In the model, parallel spins lie 169 meV per spin above this order, with the structure held.", "Cooled in UppASD, the model ends in another collinear order, 2.6 meV per spin below this order. That gain is 2.6% of the cooled state's energy. In that state the Cr–Cr pairs at 5.37 Å that are parallel in this order have a mean cosine of −0.60, and the Cr–Cr pairs at 5.42 Å that are opposed in this order have a mean cosine of +1.00.", "In a classical Monte Carlo (UppASD) the cooled state orders at 402 K, against 765 K in mean field. Since that state isn't the collinear order that was calculated, neither of its temperatures is given as a value.", "The response is on a k-mesh of 216 points, with a smearing of 0.05 eV.", "For Cr, Mn, Fe and Ni, r²SCAN's couplings are usually too strong (judging by Alaei et al., arXiv:2504.15764). Classical spins order too low, which partly hides that in the temperature.", "The remaining notes are on the crystal's structure and ground state.", "The crystal's relaxation began in space group C2/c with 4 atoms in the primitive cell, and ended within 0.03 Å of the higher symmetry of space group Cccm.", "The lowest calculated mixture of competing phases rests on the fitted energy of Cr, with which that metal's compounds are usually off by 0.1 eV for each of its atoms, and seldom by over 0.3. Alloys and other metal-rich compounds of Cr are left out in r²SCAN+U, and one of them might lower the mixture.", "In rougher runs, whose k-points may differ, another magnetic order lies only 0.2 meV per Cr above the one that is given, and has a gap in r²SCAN+U that is about 0.5 eV wider."]}, "run_times": {"this_property": ["r²SCAN single point (8 atoms, 150 k-points, spin-polarised, light settings): 46 s on 4 vCPUs (AMD EPYC).", "r²SCAN single point with exchange couplings (8 atoms, 216 k-points, spin-polarised): 10 min on 4 vCPUs (Intel Xeon).", "UppASD, classical Heisenberg Monte Carlo temperature scan with the model's ground state (4 spins and 992 couplings per cell, supercells of some thousands of spins): 8.3 min on 2 vCPUs (Intel Xeon).", "Together these used 60 vCPU-minutes."]}}